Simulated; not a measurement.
{"formula": "TiCoSb", "space_group": "F-43m", "property": "the elastic constants, and the bulk, shear and Young's moduli", "method": {"name": "small strains, starting from the crystal as relaxed in PBE+U (U = 3.32 eV on Co)", "program": "our DFT code", "run_in": "PBE+U", "as_run": ["Our DFT code strained the relaxed crystal, in PBE+U."], "in_general": "The cell is strained slightly along each independent direction, its atoms are relaxed, and the elastic constants are read from the stresses, in the ground state's own method and magnetic order. The moduli are Hill's means for a dense polycrystal at 0 K. They say how a perfect crystal gives at first, and nothing of when it yields or breaks. Our DFT code, VASP or ABINIT gives the forces and stresses, and our own scripts fit the constants to them. Outside our DFT code they also relax the atoms, and they correct VASP's stress for its cutoff."}, "notes": ["Our DFT code strained the relaxed crystal, in PBE+U."], "values": {"bulk_modulus_in_GPa": 143, "shear_modulus_in_GPa": 77, "Young's_modulus_in_GPa": 195}, "structure": {"cell": {"a": 5.883}, "sites": [["Ti", "4a", 0, 0, 0], ["Co", "4c", 0.25, 0.25, 0.25], ["Sb", "4b", 0.5, 0.5, 0.5]], "relaxed_in": "PBE+U (U = 3.32 eV on Co)", "starting_structure": "a calculated one from the Materials Project"}, "notes_on_the_results": {"notes": ["Elastic constants in GPa (atoms relaxed under strains of about 1%): C₁₁ = 260, C₁₂ = 84.5, C₄₄ = 70.1.", "A polycrystal, by Hill's mean: bulk modulus 143 GPa, shear modulus 76.7 GPa, Young's modulus 195 GPa, Poisson's ratio 0.27."]}, "run_times": {"this_calculation": ["Our DFT code, PBE+U relaxation in a fixed cell for the elastic constants, 2 runs (3 atoms, 1,024 k-points, 3 steps): 12 s each on 4 vCPUs (AMD EPYC)."]}}